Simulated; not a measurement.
{"formula": "La5Au2", "space_group": "C2/c", "property": "orbital make-up of the electronic states", "method": {"name": "r²SCAN, with Löwdin's projections of the states", "program": "our DFT code", "known_error": "In our tests on 61 crystals, our DFT code and VASP agreed within 0.05 eV on a centre and 1 point on a share nine times in ten, but another choice of orbitals often changes a share by 10 to 60% of itself, and typically moves a centre by 0.1 eV, or by 0.3 for an early metal's d and 0.7 for a metal's p."}, "notes": ["Our DFT code projects the states on free atoms' orbitals, made orthogonal by Löwdin's method, and our own script averages over energy, so counts and shares are approximate.", "A shell's centre is the mean energy of the middle 80% of its filled states, over all its element's atoms, and its marks are the means around their 10% and 90% points. Its count includes its share of the bonds, so a formally empty shell has one too.", "Energies are from the Fermi level, and states are counted down to −12 eV, or −17 for La 5d. A shell may have gaps between its marks, so its centre is a mean and needn't be a level. Weight in a distant band can pull a mark far out, and the centre too.", "Densities of states are of both spins, and are converged to about 5%, except beside narrow peaks and in dips. Those at the Fermi level are averaged over about 0.1 eV, so beside a steep edge they take in its tail.", "The rest of the states lies in shells that aren't named, such as most elements' outer s, or in no orbital, as between the atoms. Most metals' empty p shells aren't projected on, so their neighbours' counts and shares take in part of that weight.", "The d shell of La is wide enough to take in part of the neighbours' states, so its weight in the filled states and at the Fermi level can be too high.", "The f shell of La is empty in the free atom, so its count is mixed in from other states, and its weight in the filled states and at the Fermi level depends much on the projection.", "These states are calculated without spin–orbit coupling, which would split Au 5d."], "values": {"filled_shells": {"La 5d": {"electrons_per_atom": 2.2, "centre_eV": -1.29, "lower_mark_eV": -4.8, "upper_mark_eV": -0.2}, "La 4f": {"electrons_per_atom": 0.1, "centre_eV": -1.42, "lower_mark_eV": -5.1, "upper_mark_eV": -0.1}, "Au 5d": {"electrons_per_atom": 9.4, "centre_eV": -5.14, "lower_mark_eV": -5.3, "upper_mark_eV": -5.0}}, "states_at_the_fermi_level_per_eV_per_atom": 1.03, "mean_states_per_eV_per_atom_in_ranges_from_the_fermi_level": {"−1.5 to 0 eV": 1.0, "−0.3 to 0 eV": 1.11, "0 to 0.3 eV": 0.9, "0 to 1.5 eV": 1.69}, "shares_at_the_fermi_level_percent": {"La 5d": 72, "La 4f": 8, "Au 5d": 2, "the rest": 18}, "states_at_the_fermi_level_per_eV_per_atom_of_its_element": {"La 5d": 1.04, "La 4f": 0.12, "Au 5d": 0.07}}, "structure": {"cell": {"a": 17.91, "b": 7.053, "c": 7.352, "beta": 95.74}, "sites": [["La", "4e", 0, 0.0633, 0.25], ["La", "8f", 0.0909, 0.3883, 0.9485], ["La", "8f", 0.2227, 0.0617, 0.3075], ["Au", "8f", 0.112, 0.1985, 0.5716]], "relaxed_in": "r²SCAN", "starting_structure": "a calculated one from the Alexandria database"}, "ground_state": {"method": "r²SCAN", "program": "our DFT code", "energy_above_hull_meV_per_atom": 24, "magnetic_order": "none"}, "notes_on_the_results": {"notes": ["Within 1.5 eV of the Fermi level the density of states, per eV and atom and averaged over about 0.1 eV, is highest (2.96) at the upper end of that range. Within 1.5 eV of the Fermi level it is lowest (0.53) at −1.10 eV."]}, "run_times": {"this_property": ["Our DFT code, r²SCAN single point with density of states (14 atoms, 180 k-points, 900-point k-mesh for the density of states): 2.1 min on 16 vCPUs (AMD EPYC)."]}}